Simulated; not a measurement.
{"subject": "GaN with Bi on 6.25% of the N sites (2.7×10²¹ cm⁻³)", "series": ["Dopants on 6.25% of the N sites of GaN (2.7×10²¹ cm⁻³)", "Bi on N in GaN"], "host": {"name": "GaN", "space_group": "P6_3mc", "conventional_vectors_ang": {"a": [1.592, 2.757, 0.0], "b": [1.592, -2.757, 0.0], "c": [0.0, 0.0, -5.184]}, "about": "Its lattice was relaxed beforehand in our DFT code, with r²SCAN.", "conduction_edge_at": "Γ", "valence_edge_at": "Γ"}, "cell": {"about": "One neutral dopant in a periodic cell with the undoped lattice, so the dopants form an ordered array, all of them substitutional, with no pairs, clusters or compensating defects. It doesn't show whether so much can be dissolved, or how much of it would be active in a real sample. In particular, one neutral dopant can't form a negative DX centre by taking another's electron.", "formula": "Ga16N15Bi", "nearest_dopants_apart_ang": 6.4, "vectors_ang": [[3.184, -5.515, 0.0], [-3.184, -5.515, 0.0], [0.0, 0.0, -10.369]]}, "structure": {"method": "r²SCAN in VASP 6.6.1 (our patched build), on a k-mesh of 4×4×4, shifted off Γ, with our own optimiser. PBEsol first relaxed 6 starts with no symmetry in a cell of 72 atoms: the dopant on its site, with its neighbours moved out or in, with a bond broken in either of two ways, and shaken. r²SCAN then relaxed the lowest few there, each with the symmetry that it nearly had, and the best once more with no symmetry and a bond stretched. The lowest, and up to three others that might be lower at this concentration, were then relaxed in this cell. A form with less symmetry is taken only if it's lower by about 0.03 eV. In r²SCAN, a dopant whose valence differs from the replaced atom's began with a moment, and unless one is given lost it, or was lower without it. A hybrid's own relaxation, which wasn't run, might trap a carrier that this leaves free. On a k-mesh of 6×6×6, shifted off Γ, the best form's forces were large, so it was relaxed again there.", "site": "N site, beside 4 Ga", "point_group": "3m", "keeps_the_site's_symmetry": true, "dopant's_move_ang": 0.28, "bonds_ang": ["Ga 2.344", "Ga 2.344", "Ga 2.344", "Ga 2.377"], "the_replaced_atom's_bonds_ang": ["Ga 1.946", "Ga 1.946", "Ga 1.946", "Ga 1.954"], "atoms_near_the_dopant_ang": ["Bi 0.000 0.000 0.000", "Ga 0.000 2.063 1.115", "Ga -1.786 -1.031 1.115", "Ga 1.786 -1.031 1.115", "Ga 0.000 0.000 -2.377", "N 0.000 1.930 -2.473", "N -1.672 -0.965 -2.473", "N 1.672 -0.965 -2.473"]}, "lattice_strain": {"method": "r²SCAN in VASP 6.6.1 (our patched build): the doped cell's stress, less the undoped cell's and corrected for the plane waves' cutoff and the forces left on its atoms, over the host's stiffness. This is the strain that would free the cell, to first order, averaged over the dopant's orientations. It includes the free carriers' own effect. The bands below are at the undoped lattice, and the gap's further change is the undoped host's under this strain, in r²SCAN.", "known_error": "Against measured lattices, for 17 dopants in Si, Ge, diamond, GaAs, GaSb and two oxides, the median error in the strain over the dopants' density was 0.25 Å³, or 9%, with every sign right, which passed our check. In those oxides, Nb's in SrTiO₃ was 1% too large, and Sn's in In₂O₃ 37% too small. It has no layered host.", "mean_linear_strain_percent": 2.543, "by_axis_percent": {"across c": 2.376, "along c": 2.875}, "linear_strain_over_the_dopants'_density_ang3": 9.26, "gap's_further_change_eV": -0.545}, "bands": {"method": "Each method is a self-consistent run in VASP 6.6.1 (our patched build) on the structure above, with a Gaussian smearing of 0.08 eV and no spin–orbit coupling. Our own script unfolds its orbitals by projecting them on the host's Bloch states. A doped cell's band edge is where most of the weight of the host's edge state has gone, so the dopant's own states may lie in the gap beyond it. Where the dopant splits degenerate states, an edge or valley is the mean of those that fold onto one k-point of the cell. Changes are from the same cell with no dopant, and an edge's own shift is against the mean potential at the cores of the host's atoms beyond the dopant's neighbours. A share on an atom is that of the weight within all the atoms' spheres. Carriers count as free where over half of their orbital (or 35%, if that gives a whole number of them) lies on the host's few states nearest the edge, or nearly all on its nearest dozen, and the edge itself holds some. Two filled orbitals that share one such state evenly count as one. The plane waves reach 430 eV, with the PAW files Bi_d_GW, Ga_d_GW and N_GW. Levels are from the doped cell's valence edge, and their ranges are over the k-points that were run. The dopant's own are the states with over a quarter of their weight on it, within the energies that were looked at.", "known_error": "For 11 isovalent dopants in tetrahedral hosts and In₂O₃, HSE06's change of gap, with the lattice free, always had the measured sign, and a median error of 0.02 eV, or 18% (15 to 34% in the meta-GGAs). It missed our check on the differences between one host's dopants. In our tests on F in ZnO and Al in Si, a cutoff of 620 eV with finer grids moved the meta-GGAs' change of gap, Fermi level and mass by at most 1%. For Al in 54 atoms of Si, a finer k-mesh moved HSE06's by 3%, 1% and under 1%. The array's shape matters. For 147 dopants in two shapes of cell, scaled to one concentration, r²SCAN's change of gap differed by a median of 0.012 eV (28% of it), and for one in ten by over 0.04 eV, or more than its own size. ", "HSE06, a screened hybrid": {"k_mesh": "3×3×3, through Γ", "spin": "It was run without spin.", "outcome": "It gives no free carriers.", "undoped_gap_eV": 3.199, "gap_change_eV": 0.06, "conduction_edge": {"shift_eV": -0.152, "weight_kept_percent": 77, "on_the_dopant_percent": 0.8}, "valence_edge": {"shift_eV": -0.212, "weight_kept_percent": 64, "on_the_dopant_percent": 0.6, "split_between": [{"shift_eV": -0.736, "weight_percent": 9}, {"shift_eV": -0.212, "weight_percent": 64}, {"shift_eV": 2.73, "weight_percent": 15}]}, "gap_between_the_cell's_filled_and_empty_bands_at_the_k_points_run_eV": 0.316, "conduction_band_at_the_level_that_one_electron_for_each_dopant_would_reach": {"slope_over_the_undoped_band's": 0.95, "with_only_the_seven_nearest_put_down_to_the_array": 0.84, "with_the_array's_own_slowing": 0.72, "weight_kept_percent": 52, "on_the_dopant_percent": 0.5, "mostly_in_its_shell": "d", "on_the_replaced_atom_when_undoped_percent": 4.1}, "impurity_bands_in_the_gap": [{"range_at_its_few_k_points_eV": [0.57, 1.01], "on_the_dopant_percent": 36, "on_its_neighbours_percent": 29, "can_hold_electrons": 2}, {"range_at_its_few_k_points_eV": [1.25, 2.94], "on_the_dopant_percent": 37, "on_its_neighbours_percent": 22, "can_hold_electrons": 2}, {"range_at_its_few_k_points_eV": [1.36, 2.94], "on_the_dopant_percent": 38, "on_its_neighbours_percent": 24, "can_hold_electrons": 2}], "dopant's_own_levels": [{"shell": "p", "range_at_its_few_k_points_eV": [0.59, 1.4], "on_the_dopant_percent": 36}, {"shell": "p", "range_at_its_few_k_points_eV": [2.43, 2.46], "on_the_dopant_percent": 38}], "energies_looked_at_eV": [-1.2, 6.8], "notes": ["The cell's own gap is narrower than that between these edges, since other states lie between them.", "Its k-mesh is too coarse to give a wide band's mean level or filling, and may part one such band into several entries."]}, "r²SCAN, a meta-GGA": {"k_mesh": "6×6×6, shifted off Γ", "spin": "It was run without spin.", "outcome": "It adds no carriers of its own, but the cell has no gap, and so is a semimetal.", "undoped_gap_eV": 2.327, "gap_change_eV": 0.085, "conduction_edge": {"shift_eV": -0.115, "weight_kept_percent": 78, "on_the_dopant_percent": 0.8}, "valence_edge": {"shift_eV": -0.2, "weight_kept_percent": 64, "on_the_dopant_percent": 0.6, "split_between": [{"shift_eV": -0.687, "weight_percent": 8}, {"shift_eV": -0.2, "weight_percent": 64}, {"shift_eV": 2.495, "weight_percent": 15}]}, "gap_between_the_cell's_filled_and_empty_bands_at_the_k_points_run_eV": -0.002, "conduction_band_at_the_level_that_one_electron_for_each_dopant_would_reach": {"slope_over_the_undoped_band's": 0.95, "with_only_the_seven_nearest_put_down_to_the_array": 0.86, "with_the_array's_own_slowing": 0.74, "weight_kept_percent": 55, "on_the_dopant_percent": 0.5, "mostly_in_its_shell": "p", "on_the_replaced_atom_when_undoped_percent": 4.1}, "impurity_bands_in_the_gap": [{"mean_eV": 0.5, "range_eV": [-0.11, 0.85], "filled_percent": 100, "on_the_dopant_percent": 33, "on_its_neighbours_percent": 27, "can_hold_electrons": 2}, {"mean_eV": 1.34, "range_eV": [1.01, 2.7], "filled_percent": 100, "on_the_dopant_percent": 34, "on_its_neighbours_percent": 22, "can_hold_electrons": 2}, {"mean_eV": 2.04, "range_eV": [1.19, 2.7], "filled_percent": 99, "on_the_dopant_percent": 37, "on_its_neighbours_percent": 25, "can_hold_electrons": 2}], "dopant's_own_levels": [{"shell": "p", "lies": "in the gap", "mean_eV": 0.8, "range_eV": [-0.11, 1.37], "filled_percent": 100, "on_the_dopant_percent": 34}, {"shell": "p", "lies": "in the gap", "mean_eV": 1.98, "range_eV": [1.72, 2.23], "filled_percent": 100, "on_the_dopant_percent": 37}], "energies_looked_at_eV": [-1.2, 5.9], "notes": ["The cell's own gap is negative, as its filled and empty bands overlap."]}, "TASK, a meta-GGA made for band gaps": {"k_mesh": "6×6×6, shifted off Γ", "spin": "It was run without spin.", "outcome": "It gives no free carriers.", "undoped_gap_eV": 2.987, "gap_change_eV": 0.008, "conduction_edge": {"shift_eV": -0.191, "weight_kept_percent": 76, "on_the_dopant_percent": 0.7}, "valence_edge": {"shift_eV": -0.198, "weight_kept_percent": 63, "on_the_dopant_percent": 0.7, "split_between": [{"shift_eV": -0.702, "weight_percent": 9}, {"shift_eV": -0.198, "weight_percent": 63}, {"shift_eV": 2.662, "weight_percent": 15}]}, "gap_between_the_cell's_filled_and_empty_bands_at_the_k_points_run_eV": 0.133, "conduction_band_at_the_level_that_one_electron_for_each_dopant_would_reach": {"slope_over_the_undoped_band's": 0.93, "with_only_the_seven_nearest_put_down_to_the_array": 0.82, "with_the_array's_own_slowing": 0.69, "weight_kept_percent": 50, "on_the_dopant_percent": 0.4, "on_the_replaced_atom_when_undoped_percent": 4.0}, "impurity_bands_in_the_gap": [{"mean_eV": 0.57, "range_eV": [-0.06, 0.91], "filled_percent": 100, "on_the_dopant_percent": 34, "on_its_neighbours_percent": 26, "can_hold_electrons": 2}, {"mean_eV": 1.44, "range_eV": [1.08, 2.86], "filled_percent": 100, "on_the_dopant_percent": 36, "on_its_neighbours_percent": 22, "can_hold_electrons": 2}, {"mean_eV": 2.18, "range_eV": [1.27, 2.86], "filled_percent": 100, "on_the_dopant_percent": 38, "on_its_neighbours_percent": 24, "can_hold_electrons": 2}], "dopant's_own_levels": [{"shell": "p", "lies": "in the gap", "mean_eV": 0.88, "range_eV": [-0.06, 1.49], "filled_percent": 100, "on_the_dopant_percent": 35}], "energies_looked_at_eV": [-1.2, 6.5], "notes": ["The cell's own gap is narrower than that between these edges, since other states lie between them."]}, "LAK, a meta-GGA made for gaps and bonding": {"k_mesh": "6×6×6, shifted off Γ", "spin": "It was run without spin.", "outcome": "It adds no carriers of its own, but the cell has no gap, and so is a semimetal.", "undoped_gap_eV": 2.704, "gap_change_eV": 0.048, "conduction_edge": {"shift_eV": -0.146, "weight_kept_percent": 77, "on_the_dopant_percent": 0.8}, "valence_edge": {"shift_eV": -0.194, "weight_kept_percent": 64, "on_the_dopant_percent": 0.6, "split_between": [{"shift_eV": -0.682, "weight_percent": 9}, {"shift_eV": -0.194, "weight_percent": 64}, {"shift_eV": 2.598, "weight_percent": 15}]}, "gap_between_the_cell's_filled_and_empty_bands_at_the_k_points_run_eV": 0.0, "conduction_band_at_the_level_that_one_electron_for_each_dopant_would_reach": {"slope_over_the_undoped_band's": 0.94, "with_only_the_seven_nearest_put_down_to_the_array": 0.84, "with_the_array's_own_slowing": 0.72, "weight_kept_percent": 53, "on_the_dopant_percent": 0.5, "mostly_in_its_shell": "p", "on_the_replaced_atom_when_undoped_percent": 4.0}, "impurity_bands_in_the_gap": [{"mean_eV": 0.6, "range_eV": [0.02, 0.92], "filled_percent": 100, "on_the_dopant_percent": 34, "on_its_neighbours_percent": 27, "can_hold_electrons": 2}, {"mean_eV": 1.44, "range_eV": [1.1, 2.79], "filled_percent": 100, "on_the_dopant_percent": 35, "on_its_neighbours_percent": 22, "can_hold_electrons": 2}, {"mean_eV": 2.14, "range_eV": [1.28, 2.79], "filled_percent": 100, "on_the_dopant_percent": 38, "on_its_neighbours_percent": 25, "can_hold_electrons": 2}], "dopant's_own_levels": [{"shell": "p", "lies": "in the gap", "mean_eV": 0.9, "range_eV": [0.02, 1.48], "filled_percent": 100, "on_the_dopant_percent": 35}], "energies_looked_at_eV": [-1.1, 6.3], "notes": ["The cell's own gap is narrower than that between these edges, since other states lie between them."]}, "agreement": "The methods agree on the number of free carriers. At the undoped lattice the gap widens in HSE06, r²SCAN and LAK, and changes by no more than 0.01 eV in TASK."}, "run_times": ["PBEsol relaxation of a doped cell in VASP, 6 runs (72 atoms): 262 to 332 s each on 8 vCPUs (AMD EPYC).", "r²SCAN relaxation of a doped cell in VASP, 3 runs (32 to 72 atoms): 537 to 1,977 s each on 32 vCPUs (AMD EPYC, Intel Xeon).", "r²SCAN relaxation of a doped cell in VASP (32 atoms): 884 s on 16 vCPUs (AMD EPYC).", "r²SCAN stress of the doped cell in VASP, 2 runs (32 atoms): 742 to 1,123 s each on 16 vCPUs (AMD EPYC, Intel Xeon).", "r²SCAN stress of the undoped cell in VASP (32 atoms): 796 s on 16 vCPUs (AMD EPYC).", "r²SCAN bands of the doped cell in VASP (32 atoms): 540 s on 16 vCPUs (AMD EPYC).", "r²SCAN bands of the undoped cell in VASP (32 atoms): 345 s on 16 vCPUs (AMD EPYC).", "TASK bands of the doped cell in VASP (32 atoms): 887 s on 16 vCPUs (AMD EPYC).", "TASK bands of the undoped cell in VASP (32 atoms): 553 s on 16 vCPUs (AMD EPYC).", "LAK bands of the doped cell in VASP (32 atoms): 694 s on 16 vCPUs (AMD EPYC).", "LAK bands of the undoped cell in VASP (32 atoms): 384 s on 16 vCPUs (AMD EPYC).", "HSE06 bands of the doped cell in VASP (32 atoms): 4,338 s on 32 vCPUs (AMD EPYC).", "HSE06 bands of the undoped cell in VASP (32 atoms): 2,737 s on 32 vCPUs (AMD EPYC)."]}